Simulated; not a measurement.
{"formula": "Hf4Nb2Sn3C3", "space_group": "C2/c", "property": "plasma frequency and Fermi velocity", "method": {"name": "r²SCAN", "program": "The DFT code and BoltzTraP2 26.3.1", "known_error": "In our tests on 28 metals, its plasma frequencies missed the measured ones by 13% in the median and were mostly too high, most of all in the magnets Fe and FeSn, at 1.7 and 2.6 times the measured."}, "notes": ["BoltzTraP2 interpolated the bands from 8408 irreducible k-points. The sums over the Fermi surface are at 300 K, without spin–orbit coupling. The plasma frequency is Drude's, unscreened. All electrons are taken to have one mean free path λ, which isn't calculated. Correlations that make electrons heavier are left out.", "The remaining notes are on the crystal's structure and ground state.", "r²SCAN puts grey tin, the reference for Sn, about 0.1 eV per atom too far below white tin, the metal (against the real difference in Mehl et al., arXiv:2010.07168). So a metal's formation energy can be about 0.1 eV too high for each Sn atom, as our fit to measured intermetallics also finds, with a wide scatter. That changes its energy above the hull only where elemental Sn is a competing phase."], "values": {"plasma_frequency_eV": 4.14, "rms_fermi_velocity_1e5_m_per_s": 5.48, "resistivity_times_mean_free_path_1e-16_ohm_m2": 17.2, "lowest_plasma_frequency_eV": 2.63, "highest_plasma_frequency_eV": 4.74, "resistivity_times_mean_free_path_along_best_axis_1e-16_ohm_m2": 13.7, "resistivity_times_mean_free_path_along_worst_axis_1e-16_ohm_m2": 33.9}, "structure": {"cell": {"a": 9.821, "b": 5.682, "c": 14.743, "beta": 102.8}, "sites": [["Hf", "8f", 0.1121, 0.0817, 0.0871], ["Hf", "8f", 0.2202, 0.0844, 0.4129], ["Nb", "8f", 0.0575, 0.4153, 0.9178], ["Sn", "4e", 0, 0.9041, 0.25], ["Sn", "8f", 0.1608, 0.4227, 0.2496], ["C", "4c", 0.25, 0.25, 0], ["C", "8f", 0.0832, 0.2504, 0.5]], "relaxed_in": "r²SCAN", "starting_structure": "a calculated one from the Open Quantum Materials Database"}, "ground_state": {"method": "r²SCAN", "program": "dft", "energy_above_hull_meV_per_atom": 8, "magnetic_order": "none"}, "notes_on_the_results": {"notes": ["The plasma frequency is 4.74 eV at 2° from a, 4.70 along b and 2.63 at 2° from the normal to the ab plane, with a root mean square of 4.14. On their own k-mesh, these sums have 0.37 states per eV and atom at the Fermi level.", "The resistivity times λ is 13.7 × 10⁻¹⁶ Ω m² at 4° from a, 14.0 along b and 33.9 at 4° from the normal to the ab plane, with a harmonic mean of 17.2."]}, "run_times": {"this_property": ["r²SCAN single point with band energies, 22 runs (24 atoms, 120 k-points): from 41 s (bands at 57 k-points) to 8.1 min (bands at 934 k-points) on 16 vCPUs (Intel Xeon), summing to 95 min.", "BoltzTraP2, band interpolation and Boltzmann transport, 5 runs (24 atoms, 9 bands): from 5 s (57 irreducible k-points) to 43 s (2,913 irreducible k-points) on 4 vCPUs (Intel Xeon), summing to 70 s.", "BoltzTraP2, band interpolation and Boltzmann transport (24 atoms, 9 bands, 8,408 irreducible k-points): 2.8 min on 32 vCPUs (AMD EPYC).", "Together these used 27 vCPU-hours."]}}